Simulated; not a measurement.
{"material": "amorphous Al₅₁La₄₉ oxide", "family": "amorphous high-κ oxides", "design": {"base": "La", "second": "Al", "second_percent": 51, "third": null, "third_percent": 0, "fourth": null, "fourth_percent": 0, "nitrogen": 0}, "nominal_atomic_percent": {"Al": 20.4, "La": 19.6, "O": 60.0}, "method": "One cell of this glass, which learned potentials quenched from the melt and DFT then relaxed. One cell's values scatter about the glass's. Springs kept the hot anions from pairing. So fast a quench leaves more disorder than a real glass has, and the composition may really crystallise or unmix. VASP then calculated the cells in r²SCAN+rVV10 at one k-point, without spin. A cell counts as relaxed if no force is over 0.15 eV/Å. A learned potential proposes how the ions follow a strain or a field, and directions in which it slides are pinned. That can leave one cell's modulus a fifth too high. The moduli are Voigt's averages, an upper bound. Neighbours are counted within 1.32 times the cation's usual distance to its three nearest anions, and their means are over the cations. The mean bond length averages each kind of bond's median. The formation energy is from the elements' crystals and molecules, whose runs had their own cutoff and k-meshes, with no correction. The electrons' responses are plain r²SCAN's. The spectrum is of independent electrons on a finer mesh, with the empty bands raised by HSE06's shift. Tauc's line is fitted where α is 30,000 to 200,000 per cm, and no gap is given where it ends well below the cells' lowest transitions. The index is at 633 nm, from ε∞ in a finite field, with that spectrum's dispersion.", "check_against_measurements": {"summary": "Against measurements on dense films and bulk glasses of oxides and oxynitrides, this method's mean error, and its root-mean-square error in a change, were: density 1% low and 5% (45 cases); Young's modulus 18% low and 21% (29 cases); index 1% high and 3% (34 cases); dielectric constant κ 3% low and 37% (76 cases); Tauc gap 13% low and 23% (31 cases, and 1 with no value). Over amorphous materials of all sorts, they were 1% high and 2% for 50 bond lengths, and 1% high and 13% for 53 coordination numbers. No formation energy or thermal conductivity was compared.", "properties": {"density": {"bar": "met", "least_change_taken_as_resolved": "12%"}, "Young's modulus": {"bar": "missed, with an error in a change of 21% (23% among films), against a bar of 11% and 64% for predicting no change", "least_change_taken_as_resolved": "26%"}, "refractive index": {"bar": "missed, with an error in a change of 4.1% among films, against a bar of 3.5% and 19% for predicting no change", "least_change_taken_as_resolved": "7%"}, "dielectric constant κ": {"bar": "missed, with an error in a change of 37% (45% among films), against a bar of 15% and 90% for predicting no change", "least_change_taken_as_resolved": "57%"}, "Tauc gap": {"bar": "missed, with an error in a change of 23%, against a bar of 9% and 39% for predicting no change", "least_change_taken_as_resolved": "26%"}, "mean bond length": {"bar": "missed, with an error in a change of 2.7% among films, against a bar of 2% and 22% for predicting no change", "least_change_taken_as_resolved": "4%"}, "mean coordination number": {"bar": "missed, with an error in a change of 13% (15% among films), against a bar of 10% and 69% for predicting no change", "least_change_taken_as_resolved": "17%"}}}, "known_limit": "In the comparison with measurements, five of nine films with much La or Zr had a calculated κ of 1.6 to 1.8 times the measured one, though two of LaLuO₃ had a third too little. So a rise in κ that comes from adding either may not be real.", "atoms_in_the_cell": {"Al": 20, "La": 20, "O": 60}, "density_g_per_cm3": 5.217, "youngs_modulus_gpa": 104.104, "mean_coordination": 5.825, "mean_bond_length_angstrom": 2.239, "formation_energy_ev_per_atom": -3.491, "static_dielectric_constant": 19.266, "refractive_index": 1.934, "tauc_gap_ev": 5.392, "bulk_modulus_gpa": 95.228, "shear_modulus_gpa": 39.499, "electronic_dielectric_constant": 3.649, "hse06_gap_between_levels_at_gamma_ev": 4.711, "failures": [], "structure_from_the_learned_potential": {"cubic_cell_side_angstrom": 11.115, "positions_angstrom": {"Al": [[5.678, 0.729, 9.266], [8.966, 4.894, 3.449], [5.978, 5.22, 4.921], [2.371, 7.891, 5.675], [8.381, 3.093, 9.554], [2.674, 10.737, 4.067], [0.921, 2.072, 4.587], [0.287, 10.49, 10.668], [6.511, 2.011, 1.023], [0.089, 0.058, 2.431], [3.395, 7.416, 11.072], [6.055, 8.687, 9.794], [9.4, 2.527, 1.445], [0.647, 2.166, 9.705], [7.201, 9.115, 3.62], [8.004, 6.868, 5.296], [1.204, 8.608, 2.077], [1.375, 2.671, 1.319], [1.85, 4.981, 9.104], [5.443, 0.677, 3.753]], "La": [[6.506, 9.843, 6.73], [0.536, 7.83, 8.513], [10.281, 4.534, 6.59], [10.764, 5.364, 0.055], [2.638, 10.532, 7.778], [3.346, 2.638, 6.498], [8.686, 0.94, 4.002], [8.024, 6.332, 8.854], [1.254, 5.663, 3.682], [3.967, 3.295, 2.876], [4.56, 6.343, 7.564], [10.221, 0.618, 7.485], [10.484, 8.635, 5.144], [8.197, 10.72, 0.158], [6.785, 2.543, 6.732], [4.33, 7.486, 3.165], [6.47, 5.676, 0.818], [3.392, 10.935, 0.527], [9.138, 7.793, 1.558], [4.173, 3.346, 10.225]], "O": [[8.783, 5.495, 1.756], [6.199, 6.839, 5.605], [3.199, 9.442, 5.138], [8.782, 3.113, 2.965], [0.299, 7.05, 1.681], [0.963, 0.999, 11.069], [11.025, 9.709, 1.145], [10.505, 4.673, 4.308], [1.298, 1.483, 8.181], [9.716, 0.823, 1.738], [9.92, 10.588, 9.761], [5.251, 0.674, 7.392], [4.3, 6.356, 1.022], [7.746, 4.934, 4.823], [8.525, 4.665, 10.356], [10.57, 2.12, 5.584], [5.223, 4.315, 6.241], [6.192, 10.357, 4.361], [9.163, 6.908, 3.888], [3.104, 2.146, 0.979], [8.108, 2.216, 0.246], [8.008, 8.753, 5.186], [2.314, 6.464, 9.982], [8.361, 3.879, 7.808], [2.875, 8.147, 7.428], [9.902, 7.252, 10.082], [8.083, 0.542, 6.378], [5.06, 2.003, 4.835], [2.036, 3.469, 4.855], [5.584, 3.471, 0.98], [3.906, 1.006, 9.523], [6.251, 7.921, 8.216], [8.234, 9.846, 2.435], [7.262, 8.039, 10.9], [5.249, 5.167, 3.347], [0.273, 5.351, 8.529], [6.748, 2.204, 9.105], [3.15, 4.391, 8.128], [0.863, 1.732, 2.835], [4.395, 8.675, 10.296], [5.641, 5.35, 9.599], [1.611, 3.604, 10.201], [10.523, 10.71, 4.015], [1.368, 8.076, 3.817], [3.965, 0.242, 2.989], [2.088, 0.835, 5.238], [3.331, 6.536, 5.065], [6.591, 1.36, 2.628], [10.043, 2.368, 9.258], [6.528, 7.772, 2.748], [0.346, 9.797, 7.089], [0.794, 7.071, 6.144], [1.983, 4.228, 2.022], [9.056, 6.699, 6.739], [5.838, 0.685, 0.087], [10.845, 3.21, 0.844], [2.745, 8.458, 1.241], [1.689, 10.36, 2.631], [1.611, 9.745, 9.796], [6.616, 10.31, 9.26]]}}, "structure_relaxed_by_dft": {"cubic_cell_side_angstrom": 11.084, "positions_angstrom": {"Al": [[5.64, 0.728, 9.223], [8.95, 4.898, 3.44], [5.958, 5.21, 4.907], [2.379, 7.897, 5.645], [8.339, 3.083, 9.527], [2.681, 10.716, 4.048], [0.901, 2.07, 4.592], [0.277, 10.438, 10.64], [6.483, 1.997, 1.016], [0.084, 0.062, 2.415], [3.381, 7.402, 11.037], [6.04, 8.664, 9.753], [9.359, 2.524, 1.427], [0.624, 2.157, 9.703], [7.201, 9.073, 3.596], [7.984, 6.85, 5.295], [1.221, 8.596, 2.087], [1.364, 2.663, 1.33], [1.847, 4.953, 9.07], [5.439, 0.657, 3.719]], "La": [[6.439, 9.803, 6.683], [0.541, 7.803, 8.487], [10.248, 4.523, 6.566], [10.792, 5.347, 0.075], [2.626, 10.524, 7.757], [3.355, 2.62, 6.482], [8.679, 0.949, 4.004], [8.035, 6.327, 8.859], [1.262, 5.661, 3.713], [3.946, 3.283, 2.876], [4.532, 6.333, 7.544], [10.18, 0.614, 7.476], [10.453, 8.601, 5.134], [8.15, 10.693, 0.156], [6.778, 2.537, 6.698], [4.327, 7.483, 3.162], [6.45, 5.659, 0.849], [3.366, 10.912, 0.514], [9.137, 7.777, 1.525], [4.188, 3.356, 10.187]], "O": [[8.786, 5.488, 1.748], [6.179, 6.837, 5.578], [3.242, 9.434, 5.121], [8.749, 3.119, 2.946], [0.334, 7.033, 1.715], [0.958, 0.973, 11.051], [10.998, 9.668, 1.15], [10.484, 4.645, 4.295], [1.276, 1.476, 8.171], [9.683, 0.821, 1.721], [9.876, 10.53, 9.737], [5.213, 0.666, 7.357], [4.271, 6.336, 1.03], [7.728, 4.925, 4.826], [8.501, 4.649, 10.338], [10.509, 2.112, 5.573], [5.213, 4.303, 6.226], [6.155, 10.287, 4.32], [9.138, 6.88, 3.886], [3.083, 2.158, 0.986], [8.068, 2.21, 0.229], [7.992, 8.732, 5.174], [2.307, 6.437, 9.946], [8.338, 3.858, 7.786], [2.885, 8.151, 7.401], [9.907, 7.226, 10.091], [8.043, 0.533, 6.344], [5.061, 1.992, 4.797], [1.999, 3.47, 4.886], [5.565, 3.459, 1.0], [3.868, 1.006, 9.477], [6.246, 7.888, 8.18], [8.237, 9.801, 2.416], [7.253, 8.019, 10.856], [5.24, 5.152, 3.327], [0.269, 5.321, 8.499], [6.682, 2.226, 9.077], [3.147, 4.369, 8.096], [0.841, 1.735, 2.838], [4.382, 8.654, 10.254], [5.6, 5.335, 9.587], [1.603, 3.592, 10.174], [10.494, 10.668, 4.003], [1.406, 8.083, 3.834], [3.956, 0.25, 2.953], [2.078, 0.833, 5.223], [3.342, 6.526, 5.056], [6.607, 1.318, 2.602], [9.992, 2.338, 9.238], [6.524, 7.731, 2.719], [0.316, 9.76, 7.063], [0.815, 7.042, 6.131], [1.939, 4.232, 2.029], [9.043, 6.697, 6.738], [5.791, 0.687, 0.072], [10.812, 3.17, 0.8], [2.756, 8.453, 1.243], [1.683, 10.345, 2.623], [1.605, 9.7, 9.771], [6.583, 10.284, 9.215]]}}, "run_times": ["melt and quench on the learned potential PET-MAD-S 1.6 (with VASP's single points, to correct its pressure), 6 runs (100 atoms): 3,639 to 7,904 s each on 4 vCPUs (AMD EPYC, Intel Xeon).", "r²SCAN+rVV10 relaxation in VASP, 6 runs (100 atoms): 363 to 1,317 s each on 16 vCPUs (AMD EPYC, Intel Xeon).", "r²SCAN response to a field in VASP, 4 runs (100 atoms): 1,660 to 3,812 s each on 16 vCPUs (AMD EPYC).", "r²SCAN+rVV10 force constants in VASP, 4 runs (100 atoms): 551 to 1,813 s each on 16 vCPUs (AMD EPYC, Intel Xeon).", "r²SCAN+rVV10 elastic constants in VASP, 6 runs (100 atoms): 739 to 1,807 s each on 16 vCPUs (AMD EPYC).", "HSE06 levels in VASP, 4 runs (100 atoms): 163 to 374 s each on 16 vCPUs (AMD EPYC).", "r²SCAN optical spectrum in VASP, 4 runs (100 atoms): 434 to 1,576 s each on 16 vCPUs (AMD EPYC).", "r²SCAN response to a field in VASP (again, by damped steps, as the Born charges had missed their sum rule) (100 atoms): 3,593 s on 16 vCPUs (AMD EPYC)."]}